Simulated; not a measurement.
{"formula": "Cu4PbP10", "space_group": "R3m", "property": "band gap under pressure", "method": {"name": "r²SCAN, from cells of slightly less and more volume with the shape and atoms relaxed, at 0 K", "program": "dft", "known_error": "In our tests of r²SCAN on nine mostly stiff crystals without moments, the gap's dE/d ln V was on average 1.0 eV from the measured one and its dE/dP 7 meV per GPa, though a soft crystal's error per GPa can be many times that."}, "notes": ["The slopes leave out spin–orbit coupling, which can change them."], "structure": {"cell": {"a": 7.345, "c": 17.881}, "sites": [["Cu", "3a", 0, 0, 0], ["Cu", "9b", 0.1466, 0.8534, 0.2115], ["Pb", "3a", 0, 0, 0.4371], ["P", "3a", 0, 0, 0.8729], ["P", "9b", 0.1615, 0.8385, 0.8307], ["P", "9b", 0.1638, 0.8362, 0.7082], ["P", "9b", 0.171, 0.829, 0.3343]], "relaxed_in": "r²SCAN", "starting_structure": "a guess, made by putting other elements into another crystal's structure, and relaxing or resizing it with learned potentials"}, "values": {"gap_slope_with_pressure_meV_per_GPa": -34.9, "gap_slope_with_log_volume_eV": 2.74, "least_direct_gap_slope_with_log_volume_eV": 1.65, "hydrostatic_bulk_modulus_GPa": 78.3}, "ground_state": {"method": "r²SCAN", "program": "dft", "energy_above_hull_meV_per_atom": 0, "band_gap_eV": 0.6, "band_gap_with_spin_orbit_eV": 0.55, "magnetic_order": "none"}, "notes_on_the_results": {"notes": ["With 2% less and more volume (steps of 0.02 in ln V), and the shape and atoms relaxed, the pressure changes by +1.63 and −1.50 GPa, which is a bulk modulus of 78.3 GPa. Each 1% of volume changes a by 0.36% and c by 0.28%.", "The r²SCAN gap changes by −55 meV when squeezed and by +54 meV when stretched, so dE/d ln V is 2.74 eV and dE/dP is −34.9 meV per GPa.", "The least direct gap changes by −36 meV when squeezed and by +30 meV when stretched, so its dE/d ln V is 1.65 eV and its dE/dP is −21.0 meV per GPa.", "The remaining notes are on the crystal's structure and ground state.", "At its size, the gap in r²SCAN is typically 20 to 40% too narrow, by our tests, and can be under half the real one."]}, "run_times": {"this_property": ["r²SCAN relaxation in a fixed cell, 5 runs (15 atoms, 5×5×5 k-mesh): from 7 s (1 step) to 31 s (6 steps) on 16 vCPUs (Intel Xeon), summing to 96 s.", "r²SCAN single point with band energies, 3 runs (15 atoms, 108 k-points, bands at 14 k-points): 25 to 27 s each on 4 vCPUs (Intel Xeon), summing to 78 s.", "Together these used 31 vCPU-minutes."]}}